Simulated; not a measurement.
{"formula": "KGdW2O8", "space_group": "C2/c", "property": "Mössbauer parameters", "of": {"nucleus": "155Gd"}, "method": {"name": "r²SCAN", "program": "dft", "known_error": "In our tests its isomer shifts missed 17 measured ones by 0.02 mm/s on average, of a range of 0.7."}, "notes": ["The parameters are for atoms at rest. Velocities are for the γ ray of 86.5 keV. The coupling is eQVzz, for the ground level's tabulated quadrupole moment Q of +1270 mb (Stone, IAEA, INDC(NDS)-0833, 2021).", "The isomer shift is against a source in SmPd₃, from the density at the nucleus by a straight line that is fitted to the measured shifts of 17 sites. Thirteen of those sites are in closely related silicides, and none is in an oxide. In our tests on three metals, Vzz was 0.4 to 1.6 times the measured one.", "Spin–orbit coupling is left out, which can move the gradients at and beside Gd and W. In our tests it moved some heavy elements' by next to nothing, and Bi's in Bi₂Se₃ by over half.", "The gradients are those of the magnetic state, whose order, uneven filling of the orbitals or slight distortion can give a site a gradient or an asymmetry that the structure's symmetry forbids.", "The remaining notes are on the crystal's structure and ground state.", "In a wide-gap oxide of Ti, V, Nb, Ta, Mo or W, the gap in r²SCAN is typically 0 to 15% below the measured edge of absorption, by our tests.", "r²SCAN can choose the wrong magnetic order, or give one to a crystal that really has none."], "caution": "The crystal's structure or ground state is in some doubt; see the notes after the results.", "values": {"sites": {"Gd": {"isomer_shift_mm_per_s": 0.56, "quadrupole_coupling_mm_per_s": 5.43, "Vzz_1e21_V_per_m2": 12.3, "asymmetry": 0.2, "Vzz_axis": "at 49° to its shortest bond (to O)"}}}, "structure": {"cell": {"a": 10.718, "b": 10.46, "c": 7.593, "beta": 130.83}, "sites": [["K", "4e", 0, 0.2009, 0.25], ["Gd", "4e", 0, 0.7725, 0.25], ["W", "8f", 0.1954, 0.4993, 0.2361], ["O", "8f", 0.0241, 0.3928, 0.9729], ["O", "8f", 0.1274, 0.0796, 0.6875], ["O", "8f", 0.1904, 0.4256, 0.4428], ["O", "8f", 0.2277, 0.1568, 0.1293]], "relaxed_in": "r²SCAN", "starting_structure": "a measured one from the Crystallography Open Database"}, "ground_state": {"method": "r²SCAN", "program": "dft", "energy_above_hull_meV_per_atom": 0, "magnetic_order": "antiferromagnetic", "kind_of_order_is_decided_in_this_method": false}, "notes_on_the_results": {"notes": ["No hyperfine field is given, since in our tests at Eu and Gd its contact part was 3 to 8 times the whole measured field.", "The remaining notes are on the crystal's structure and ground state.", "The magnetic order is undecided, since the lowest states are too close to rank with confidence.", "The gap depends on the order: in r²SCAN and on the same k-points, another state, with a net moment of 7.0 μB per formula unit, has a gap that is 0.06 eV narrower."]}, "run_times": {"this_property": ["r²SCAN single point with electric field gradients (24 atoms, 5×5×5 k-mesh, spin-polarised): 84 s on 16 vCPUs (AMD EPYC)."]}}